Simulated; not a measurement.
{"formula": "Mo", "space_group": "Im-3m", "property": "the elastic constants, and the bulk, shear and Young's moduli", "method": {"name": "small strains, starting from the crystal as relaxed in SCAN", "program": "VASP 6.6.1", "run_in": "SCAN", "as_run": ["VASP strained the relaxed crystal, in SCAN."], "in_general": "The cell is strained slightly along each independent direction, its atoms are relaxed, and the elastic constants are read from the stresses, in the ground state's own method and magnetic order. The moduli are Hill's means for a dense polycrystal at 0 K. They say how a perfect crystal gives at first, and nothing of when it yields or breaks. Our DFT code, VASP or ABINIT gives the forces and stresses, and our own scripts fit the constants to them. Outside our DFT code they also relax the atoms, and they correct VASP's stress for its cutoff."}, "notes": ["VASP strained the relaxed crystal, in SCAN."], "structure": {"cell": {"a": 3.144}, "sites": [["Mo", "2a", 0, 0, 0]], "relaxed_in": "SCAN", "starting_structure": "a measured one from the Crystallography Open Database"}, "values": {"bulk_modulus_in_GPa": 278, "shear_modulus_in_GPa": 129, "Young's_modulus_in_GPa": 335}, "notes_on_the_results": {"notes": ["Elastic constants in GPa (atoms relaxed under strains of about 2%): C₁₁ = 504, C₁₂ = 166, C₄₄ = 107.", "A polycrystal, by Hill's mean: bulk modulus 278 GPa, shear modulus 129 GPa, Young's modulus 335 GPa, Poisson's ratio 0.30."]}, "run_times": {"this_calculation": ["The learned potential PET-OMat, finite-difference Hessian to precondition DFT's relaxation, 2 runs (1 atom): 1 s each on 4 vCPUs (AMD EPYC).", "VASP, SCAN relaxation in a fixed cell for the elastic constants, 2 runs (1 atom, 30×30×30 k-mesh, 1 step): 2.8 to 3.5 min each on 16 vCPUs (AMD EPYC).", "Together these used 1.7 vCPU-hours."]}}